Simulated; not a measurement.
{"formula": "HfCu4ZnAl2", "space_group": "R-3m", "property": "plasma frequency and Fermi velocity", "method": {"name": "r²SCAN", "program": "The DFT code and BoltzTraP2 26.3.1", "known_error": "In our tests on 28 metals, its plasma frequencies missed the measured ones by 13% in the median and were mostly too high, most of all in the magnets Fe and FeSn, at 1.7 and 2.6 times the measured."}, "notes": ["BoltzTraP2 interpolated the bands from 213 irreducible k-points. The sums over the Fermi surface are at 300 K, without spin–orbit coupling. The plasma frequency is Drude's, unscreened. All electrons are taken to have one mean free path λ, which isn't calculated. Correlations that make electrons heavier are left out."], "structure": {"cell": {"a": 4.147, "c": 22.357}, "sites": [["Hf", "3a", 0, 0, 0], ["Cu", "6c", 0, 0, 0.1275], ["Cu", "6c", 0, 0, 0.3907], ["Zn", "3b", 0, 0, 0.5], ["Al", "6c", 0, 0, 0.2495]], "relaxed_in": "r²SCAN", "starting_structure": "a calculated one from the Alexandria database"}, "values": {"plasma_frequency_eV": 5.29, "rms_fermi_velocity_1e5_m_per_s": 6.23, "resistivity_times_mean_free_path_1e-16_ohm_m2": 11.9, "lowest_plasma_frequency_eV": 4.93, "highest_plasma_frequency_eV": 5.95, "resistivity_times_mean_free_path_along_best_axis_1e-16_ohm_m2": 9.21, "resistivity_times_mean_free_path_along_worst_axis_1e-16_ohm_m2": 13.9}, "ground_state": {"method": "r²SCAN", "program": "dft", "energy_above_hull_meV_per_atom": 76, "magnetic_order": "none"}, "notes_on_the_results": {"notes": ["The plasma frequency is 4.93 eV in the ab plane and 5.95 along c, with a root mean square of 5.29. On their own k-mesh, these sums have 0.38 states per eV and atom at the Fermi level.", "The resistivity times λ is 13.9 × 10⁻¹⁶ Ω m² in the ab plane and 9.21 along c, with a harmonic mean of 11.9."]}, "run_times": {"this_property": ["r²SCAN single point with band energies (8 atoms, 400 k-points, bands at 98 k-points): 17 s on 4 vCPUs (AMD EPYC).", "r²SCAN single point with band energies, 2 runs (8 atoms, 400 k-points): 9 s (bands at 213 k-points) and 13 s (bands at 320 k-points) on 16 vCPUs (AMD EPYC).", "BoltzTraP2, band interpolation and Boltzmann transport, 2 runs (8 atoms, 6 bands): 10 s (213 irreducible k-points) and 14 s (98 irreducible k-points) on 4 vCPUs (AMD EPYC).", "Together these used 8.6 vCPU-minutes."]}}